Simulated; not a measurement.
{"formula": "TaGe2", "space_group": "P6_222", "property": "pair of antisites", "of": {"defect": "Ge and Ta on each other's sites", "charge": 0}, "method": {"name": "r²SCAN supercell, relaxed in a fixed cell", "program": "dft", "known_error": "It wasn't checked against measurement; in seven tests a larger cell changed it by up to 0.34 eV, and may change it by more where the two atoms aren't neighbours or leave their sites."}, "notes": ["Two nearby atoms of unlike elements, from among Ge and Ta, were exchanged in a supercell of 72 atoms that repeats every 9.9 Å, and all atoms were relaxed in the fixed cell.", "The values leave out spin–orbit coupling."], "values": {"energy_to_exchange_two_nearby_atoms_eV": 3.87}, "structure": {"cell": {"a": 4.97, "c": 6.744}, "sites": [["Ta", "3c", 0.5, 0, 0], ["Ge", "6i", 0.1636, 0.3272, 0]], "relaxed_in": "r²SCAN", "starting_structure": "a measured one from the Crystallography Open Database"}, "ground_state": {"method": "r²SCAN", "program": "dft", "energy_above_hull_meV_per_atom": 26, "magnetic_order": "none"}, "notes_on_the_results": {"notes": ["The cheapest pair is Ge–Ta (2.67 Å), whose exchange takes 3.87 eV.", "The mean distance to the atoms that were nearest to each site goes from 2.79 to 2.86 Å with Ta on Ge's site (4 Ta and 6 Ge, which end at 2.56 to 3.19 Å) and from 2.79 to 2.84 Å with Ge on Ta's site (1 Ta and 9 Ge, which end at 2.59 to 3.43 Å). The only distance that shortens by 0.4 Å or more, to under 3.6 Å, is Ge–Ta, from 3.35 to 2.75 Å.", "A learned potential (PET-OMat) gave DFT its first guesses, and found no other low minimum by pushing the atoms around this pair, leaving aside any in which it goes back. Also relaxed: Ge–Ta (2.90 Å), 0.02 eV higher; Ge–Ta (2.86 Å), 0.31 eV higher. Part of that comparison is only on the relaxation's coarser k-points."]}, "run_times": {"this_property": ["The learned potential PET-OMat, relaxations of a supercell with an antisite pair (72 atoms, 3 defect positions): 35 s on 16 vCPUs (AMD EPYC).", "r²SCAN relaxation in a fixed cell, 4 runs (72 atoms, 18 k-points): from 1.7 min (5 steps) to 2.6 min (7 steps) on 16 vCPUs (AMD EPYC), summing to 8.6 min.", "r²SCAN single point, 8 runs (72 atoms): from 1.9 min (18 k-points, spin-polarised) to 7.7 min (180 k-points) on 16 vCPUs (AMD EPYC), summing to 27 min.", "r²SCAN single point, 2 runs (9 atoms): 12 s (144 k-points) and 32 s (1,440 k-points) on 4 vCPUs (AMD EPYC).", "Together these used 9.8 vCPU-hours.", "Its runs, timed or not, include those on the perfect crystal."]}}